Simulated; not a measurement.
{"formula": "YCr2MoO6", "space_group": "R3", "property": "band gap", "method": {"name": "HSE06, without phonons or spin–orbit coupling", "program": "our DFT code", "known_error": "In our tests on 44 magnetic insulators of 3d metals, HSE06 missed the measured gap, mostly an edge of absorption, by 0.7 eV on average, and was usually too wide."}, "notes": ["The least direct gap is taken within one spin.", "Excitations within a partly filled d shell can absorb light far below this gap.", "An atomic sphere holds only a third to three quarters of a 4d or 5d ion's spin.", "Coordinates of k are in the reciprocal axes of the conventional cell.", "The remaining notes are on the crystal's structure and ground state.", "In r²SCAN+U, our DFT code puts Mo₂O₃, of which our lists have no measured sample, 0.2 eV per Mo below a mixture of Mo and MoO₂, with the metal at its fitted energy. VASP, whose U acts on other orbitals, puts it 0.1 eV above. So the energy of a reaction in which trivalent Mo changes its valence is unsure by a few tenths of an eV per Mo, which can bear on the energy above the hull.", "The gap in r²SCAN+U may be too narrow, but a U on Mo or W can also open a gap in a crystal that is really a metal.", "r²SCAN+U can choose the wrong magnetic order, or give one to a crystal that really has none."], "caution": "Some of these results are doubtful; see the notes after them.", "structure": {"cell": {"a": 5.306, "c": 13.758}, "sites": [["Y", "3a", 0, 0, 0], ["Cr", "3a", 0, 0, 0.2168], ["Cr", "3a", 0, 0, 0.7237], ["Mo", "3a", 0, 0, 0.5196], ["O", "9b", 0.0521, 0.3461, 0.7934], ["O", "9b", 0.0736, 0.7229, 0.291]], "relaxed_in": "r²SCAN+U (U = 1 eV on Cr and 2.7 eV on Mo)", "starting_structure": "a calculated one from the Alexandria database"}, "values": {"band_gap_eV": 2.5, "gap_type": "between opposite spins", "valence_top_at": "zone-boundary point k = (0, 0, 1.5)", "conduction_bottom_at": "zone-boundary point k = (0, 0.5, 1)", "least_direct_gap_eV": 3.55, "least_direct_gap_at": "zone-boundary point k = (0, 0.5, 1)", "sizes_of_the_largest_moments_within_atomic_spheres_μB": {"Cr": 2.44, "Mo": 1.68}}, "ground_state": {"method": "r²SCAN+U", "program": "our DFT code", "energy_above_hull_meV_per_atom": 78, "band_gap_eV": 2.28, "magnetic_order": "ferrimagnetic"}, "notes_on_the_results": {"notes": ["The valence top is in the minority spin, and the conduction bottom in the other.", "HSE06 can hold up moments and open a false gap in a compound of a 4d or 5d metal that is really a metal, as many ruthenates and molybdates are."]}, "run_times": {"this_property": ["Our DFT code, HSE06 single point with band energies (10 atoms, 4×4×4 k-mesh, bands at 3 k-points, spin-polarised): 31 s on 16 vCPUs (AMD EPYC).", "Our DFT code, PBEsol+U single point (10 atoms, 3×3×3 k-mesh, spin-polarised): 6 s on 4 vCPUs (AMD EPYC).", "Our DFT code, HSE06 single point (10 atoms, 4×4×4 k-mesh, spin-polarised): 17 s on 16 vCPUs (AMD EPYC).", "Together these used 13 vCPU-minutes."]}}